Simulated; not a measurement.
{"material": "amorphous SiO₂/largely crystalline HfO₂ with an oxide layer of 75% Ga and 25% Ge", "family": "dipole layers between amorphous silica and largely crystalline hafnia", "design": {"dopant": "Ge", "codopant": "Ga", "share": 75}, "added_cations_1e14_per_cm2": {"Ga": 5.44, "Ge": 1.81}, "method": "Learned potentials made this structure. NEP89 quenched the two films, and PET-MAD relaxed them, and then, with every mass set to 25 u, melted the middle of the stack at 5000 K, held it at 3200 K for 4.5 ps, cooled it to 1400 K in 9 ps and then to 100 K, and relaxed it. r²SCAN at 500 eV (PAW, Γ point, dipole correction) then relaxed it for up to 12 steps, towards 0.12 eV/Å. Atoms tagged 0 stayed where the potentials put them, and those tagged 2 moved as one body. The undoped stacks' and crystalline oxides' values were calculated beforehand in the DFT code, with the same PAW files. A threshold shift is the vacuum step of a blank, which is the same stack with a layer of HfO₂, less this stack's.", "check_against_measurements": "This method missed its check: for six elements, differences between mean shifts were 0.32 V off, where 0.25 was allowed and predicting no change gives 0.44. That supports a large change's direction, and not its size. The other quantities are unchecked. No measured shift was compared for Ga. No measured shift was compared for Ge.", "limits": "There is no silicon channel, gate metal or fixed charge, and the layer was put at the interface by hand. The potentials have no explicit long-range electrostatics. PET-MAD's energies favour large dipoles more than r²SCAN's do, so it probably exaggerates differences between layers. The slab's free faces can set its gap. The melt's height is fixed by an assumed volume for each oxide, which the added thickness mostly repeats.", "note": "This is one small glass. Its step scatters from glass to glass by 0.6 to 1.2 V, depending on the layer, so only the mean of many is a prediction. A state's shares are as the DFT code divides it among the atoms, and another division would give other shares.", "zero_of_the_shifts": "The blank only adds HfO₂ to HfO₂, which should shift nothing, yet its vacuum step lies 0.26 ± 0.05 V from that of the stack with no layer, for an unknown cause. So the zero of these shifts is unsure by about that much, and those from the blank were mostly more negative than the measured ones.", "threshold_shift_of_all_cells_V": {"mean": 0.175, "standard_error": 0.072, "cells": 128, "mean_from_the_stack_with_no_layer": 0.44}, "r2SCAN": {"vacuum_step_hafnia_less_silica_eV": -2.066, "slab_gap_eV": 3.621, "highest_filled_state_shares": {"O": 0.96, "Si": 0.03, "Hf": 0.0, "Ga": 0.01, "Ge": 0.0}, "lowest_empty_state_shares": {"O": 0.52, "Si": 0.02, "Hf": 0.27, "Ga": 0.14, "Ge": 0.04}, "threshold_shift_V": 0.063, "largest_force_left_eV_per_angstrom": 0.104, "dopants": {"Ga": {"effective_coordination_number": 3.86, "oxygen_bond_angstrom": 1.853, "share_of_its_oxygens_on_Si": 0.59, "share_of_its_oxygens_on_Hf": 0.45}, "Ge": {"effective_coordination_number": 3.96, "oxygen_bond_angstrom": 1.753, "share_of_its_oxygens_on_Si": 0.29, "share_of_its_oxygens_on_Hf": 0.43}}, "Si_O_Si_bridges": 38, "oxygens_on_one_Si": 20, "O_O_bonds": 0}, "structure_from_the_learned_potentials": {"cell_angstrom": [10.5, 10.5, 29.0], "elements": "O O Si O Si Si Si O O O O Si O O O O O O O Si O Si O Si O Si Si O O Si O Si O O O O O Si O O Si O Si Si O O Si O O O O Si Si O O O Si O Si O O O O O O O O Si O Si Si O Hf O O Hf O Hf O O Hf O Hf O O O O O Hf Hf O O Hf O O O O Hf O O Hf O O O O O O O Hf Hf O O O O Hf O Hf O Hf Hf O O Hf Hf Hf O O Hf O O Hf O Hf O O O O Hf O Hf O O O O O O Ga Ge O O O O O O Ga Ga O O Ge Ga O Ga O Ga O", "tags": "011100011011011010010101011011011011110001000101111110110001100010011101221111111222212112211211212112111122122121222221122211212222211122112121111111111111111111111", "positions_angstrom": [[1.367, 3.552, 9.081], [1.976, 2.723, 11.799], [6.785, 4.979, 9.631], [3.734, 5.584, 12.141], [2.68, 0.043, 7.286], [1.785, 3.06, 7.584], [7.221, 2.867, 5.97], [6.937, 0.076, 19.175], [5.193, 1.238, 15.376], [1.906, 1.447, 7.518], [10.356, 5.022, 13.436], [5.028, 8.995, 11.924], [5.672, 4.278, 8.673], [1.631, 8.235, 14.069], [8.079, 7.993, 10.896], [3.459, 10.0, 8.632], [10.201, 3.625, 11.114], [0.466, 3.497, 6.659], [2.461, 7.602, 8.611], [1.829, 2.505, 13.383], [6.526, 1.433, 5.568], [0.427, 8.872, 13.17], [8.234, 2.994, 7.322], [7.712, 9.527, 10.569], [9.153, 5.465, 6.592], [8.793, 7.201, 12.133], [10.474, 1.767, 15.526], [6.089, 9.77, 6.802], [5.85, 2.29, 12.651], [5.878, 2.482, 16.192], [8.081, 5.749, 8.91], [0.152, 10.29, 10.604], [2.048, 3.941, 14.257], [5.876, 3.805, 6.182], [5.843, 8.995, 17.775], [0.902, 9.972, 12.024], [5.888, 6.058, 10.48], [0.923, 2.807, 10.485], [10.291, 7.312, 7.905], [7.688, 7.738, 7.38], [4.943, 3.433, 7.493], [10.007, 3.39, 15.736], [8.811, 6.591, 7.713], [9.366, 3.856, 6.439], [3.839, 0.305, 6.138], [3.949, 8.57, 10.761], [5.399, 0.698, 6.534], [0.609, 1.274, 10.133], [8.279, 3.427, 12.925], [5.434, 7.559, 12.588], [4.334, 9.997, 12.953], [9.417, 4.406, 12.292], [6.785, 3.535, 12.278], [5.242, 8.067, 8.592], [7.08, 3.756, 10.681], [3.598, 5.978, 15.35], [3.756, 8.474, 9.164], [8.5, 3.417, 5.05], [6.584, 8.789, 7.97], [6.358, 9.819, 11.421], [8.723, 5.68, 11.592], [1.533, 9.385, 6.989], [3.312, 3.668, 7.283], [7.314, 9.8, 9.018], [6.079, 4.914, 12.855], [0.505, 9.265, 9.382], [5.182, 1.82, 7.725], [5.638, 8.388, 16.237], [0.446, 1.86, 13.953], [5.309, 6.065, 11.983], [1.046, 8.33, 8.168], [9.039, 10.4, 10.878], [8.484, 9.728, 22.416], [4.986, 0.663, 23.943], [3.325, 9.56, 18.47], [1.649, 0.138, 18.154], [1.31, 1.898, 19.405], [1.425, 5.634, 18.493], [8.567, 9.051, 20.34], [4.929, 9.534, 20.319], [10.104, 3.164, 19.772], [10.231, 5.595, 22.134], [1.479, 4.476, 22.42], [3.234, 0.34, 22.131], [3.232, 5.587, 22.125], [8.652, 8.354, 16.672], [10.234, 0.345, 22.123], [1.475, 4.298, 20.306], [2.349, 7.822, 15.869], [6.733, 7.063, 23.516], [1.481, 0.662, 23.944], [5.196, 7.018, 19.873], [4.559, 5.411, 17.108], [1.479, 3.104, 23.894], [1.378, 1.528, 16.354], [1.612, 7.04, 19.982], [4.978, 3.105, 23.898], [10.445, 8.47, 19.856], [3.231, 3.061, 21.938], [1.12, 6.035, 16.308], [6.716, 2.831, 19.707], [8.48, 5.915, 23.95], [1.573, 9.598, 20.224], [10.16, 10.173, 18.611], [3.403, 1.46, 17.767], [8.664, 1.682, 20.001], [10.232, 8.318, 21.937], [6.732, 8.316, 21.933], [6.697, 8.578, 19.752], [10.233, 7.065, 23.522], [4.983, 5.914, 23.939], [7.59, 6.869, 18.936], [10.234, 3.069, 21.936], [8.181, 4.328, 20.271], [3.234, 7.06, 23.513], [3.233, 8.313, 21.929], [10.234, 1.812, 23.518], [6.734, 0.344, 22.126], [6.734, 1.81, 23.521], [3.068, 2.935, 19.717], [4.857, 1.82, 19.908], [8.484, 0.662, 23.944], [1.483, 9.727, 22.415], [3.233, 1.81, 23.522], [8.547, 0.701, 18.181], [5.189, 4.265, 20.37], [8.482, 8.357, 23.889], [3.384, 8.024, 19.775], [4.982, 8.355, 23.887], [8.485, 3.104, 23.891], [4.982, 4.472, 22.419], [6.734, 5.591, 22.128], [8.483, 4.479, 22.421], [7.168, 3.259, 15.626], [8.499, 2.836, 18.075], [1.355, 9.144, 16.894], [1.485, 8.355, 23.888], [4.984, 9.726, 22.415], [6.224, 1.782, 17.623], [4.956, 0.272, 18.553], [1.485, 5.914, 23.945], [10.457, 4.335, 18.233], [6.728, 3.065, 21.94], [9.78, 9.502, 14.132], [6.603, 9.132, 15.189], [4.537, 3.474, 16.128], [4.881, 1.068, 13.528], [8.492, 3.825, 16.643], [8.616, 5.534, 16.429], [3.096, 1.713, 14.061], [4.107, 8.705, 15.821], [5.869, 6.788, 16.535], [10.335, 7.691, 12.213], [3.075, 4.295, 18.259], [0.468, 4.905, 15.087], [3.244, 1.985, 15.968], [9.266, 0.993, 16.222], [3.187, 6.834, 17.89], [8.704, 6.887, 17.535], [6.407, 5.58, 19.696], [8.115, 7.313, 13.575], [3.334, 5.207, 13.799], [6.21, 4.459, 18.16], [8.32, 8.624, 14.826], [10.184, 6.984, 18.488]]}, "structure_after_r2SCAN": {"cell_angstrom": [10.5, 10.5, 29.0], "elements": "O O Si O Si Si Si O O O O Si O O O O O O O Si O Si O Si O Si Si O O Si O Si O O O O O Si O O Si O Si Si O O Si O O O O Si Si O O O Si O Si O O O O O O O O Si O Si Si O Hf O O Hf O Hf O O Hf O Hf O O O O O Hf Hf O O Hf O O O O Hf O O Hf O O O O O O O Hf Hf O O O O Hf O Hf O Hf Hf O O Hf Hf Hf O O Hf O O Hf O Hf O O O O Hf O Hf O O O O O O Ga Ge O O O O O O Ga Ga O O Ge Ga O Ga O Ga O", "tags": "011100011011011010010101011011011011110001000101111110110001100010011101221111111222212112211211212112111122122121222221122211212222211122112121111111111111111111111", "positions_angstrom": [[1.367, 3.552, 9.081], [2.133, 2.764, 11.672], [6.807, 4.973, 9.602], [3.79, 5.631, 11.977], [2.68, 0.043, 7.286], [1.785, 3.06, 7.584], [7.221, 2.867, 5.97], [7.208, 0.292, 18.983], [5.37, 1.338, 15.296], [1.906, 1.447, 7.518], [10.468, 5.16, 13.365], [5.065, 8.994, 11.906], [5.672, 4.278, 8.673], [1.875, 8.225, 13.845], [8.17, 8.009, 10.807], [3.459, 10.0, 8.632], [10.296, 3.636, 11.15], [0.466, 3.497, 6.659], [2.461, 7.602, 8.611], [2.015, 2.592, 13.256], [6.526, 1.433, 5.568], [0.638, 8.885, 13.015], [8.234, 2.994, 7.322], [7.757, 9.541, 10.551], [9.153, 5.465, 6.592], [8.926, 7.248, 12.032], [10.674, 1.887, 15.356], [6.089, 9.77, 6.802], [6.03, 2.272, 12.622], [6.097, 2.635, 15.99], [8.081, 5.749, 8.91], [0.186, 10.324, 10.565], [2.18, 4.033, 14.138], [5.876, 3.805, 6.182], [6.146, 9.244, 17.515], [1.063, 10.015, 11.902], [5.968, 6.093, 10.44], [0.976, 2.813, 10.47], [10.291, 7.312, 7.905], [7.688, 7.738, 7.38], [4.943, 3.433, 7.493], [10.194, 3.493, 15.555], [8.811, 6.591, 7.713], [9.366, 3.856, 6.439], [3.839, 0.305, 6.138], [3.974, 8.566, 10.758], [5.399, 0.698, 6.534], [0.605, 1.308, 10.092], [8.374, 3.523, 12.903], [5.475, 7.563, 12.58], [4.358, 10.027, 12.9], [9.517, 4.484, 12.268], [6.883, 3.568, 12.249], [5.242, 8.067, 8.592], [7.14, 3.768, 10.651], [3.851, 6.127, 15.132], [3.756, 8.474, 9.164], [8.5, 3.417, 5.05], [6.584, 8.789, 7.97], [6.413, 9.798, 11.429], [8.82, 5.722, 11.522], [1.533, 9.385, 6.989], [3.312, 3.668, 7.283], [7.314, 9.8, 9.018], [6.096, 4.916, 12.811], [0.505, 9.265, 9.382], [5.182, 1.82, 7.725], [5.897, 8.612, 15.993], [0.637, 1.918, 13.789], [5.371, 6.089, 11.92], [1.046, 8.33, 8.168], [9.08, 10.414, 10.892], [8.804, 9.95, 22.156], [5.306, 0.885, 23.683], [3.624, 9.774, 18.21], [1.931, 0.326, 17.924], [1.595, 2.1, 19.19], [1.729, 5.826, 18.272], [8.872, 9.251, 20.065], [5.22, 9.738, 20.064], [10.414, 3.355, 19.523], [10.552, 5.818, 21.874], [1.8, 4.698, 22.16], [3.554, 0.562, 21.871], [3.552, 5.809, 21.865], [8.88, 8.534, 16.488], [10.554, 0.567, 21.863], [1.79, 4.514, 20.054], [2.62, 7.986, 15.664], [7.054, 7.285, 23.256], [1.802, 0.884, 23.684], [5.497, 7.229, 19.594], [4.85, 5.618, 16.841], [1.799, 3.326, 23.634], [1.59, 1.71, 16.191], [1.915, 7.256, 19.741], [5.299, 3.327, 23.638], [10.752, 8.661, 19.603], [3.552, 3.283, 21.678], [1.395, 6.204, 16.125], [7.026, 3.032, 19.469], [8.801, 6.137, 23.69], [1.895, 9.79, 19.973], [10.473, 10.366, 18.4], [3.649, 1.708, 17.59], [8.972, 1.875, 19.798], [10.552, 8.54, 21.677], [7.053, 8.538, 21.673], [6.994, 8.789, 19.495], [10.554, 7.288, 23.262], [5.303, 6.136, 23.679], [7.88, 7.069, 18.69], [10.554, 3.291, 21.676], [8.496, 4.55, 20.015], [3.554, 7.282, 23.253], [3.553, 8.535, 21.669], [10.555, 2.034, 23.258], [7.055, 0.566, 21.866], [7.054, 2.032, 23.261], [3.367, 3.134, 19.458], [5.157, 2.039, 19.684], [8.804, 0.884, 23.684], [1.803, 9.949, 22.155], [3.554, 2.032, 23.262], [8.835, 0.861, 18.008], [5.522, 4.492, 20.104], [8.803, 8.579, 23.629], [3.682, 8.238, 19.517], [5.302, 8.577, 23.627], [8.805, 3.326, 23.631], [5.303, 4.694, 22.159], [7.054, 5.813, 21.868], [8.804, 4.701, 22.161], [7.382, 3.401, 15.404], [8.78, 3.003, 17.865], [1.624, 9.315, 16.68], [1.805, 8.578, 23.628], [5.304, 9.948, 22.155], [6.492, 2.009, 17.436], [5.242, 0.488, 18.314], [1.805, 6.136, 23.685], [10.79, 4.5, 17.977], [7.048, 3.287, 21.68], [10.064, 9.556, 14.019], [6.841, 9.376, 14.934], [4.785, 3.653, 15.896], [5.063, 1.039, 13.464], [8.675, 3.985, 16.429], [8.947, 5.688, 16.192], [3.311, 1.854, 13.927], [4.357, 8.9, 15.601], [6.144, 7.014, 16.285], [10.472, 7.732, 12.071], [3.4, 4.511, 18.025], [0.615, 5.06, 14.997], [3.457, 2.207, 15.796], [9.48, 1.093, 16.04], [3.476, 7.039, 17.643], [8.995, 7.05, 17.304], [6.709, 5.784, 19.406], [8.274, 7.412, 13.481], [3.42, 5.307, 13.645], [6.554, 4.667, 17.868], [8.542, 8.782, 14.648], [10.464, 7.15, 18.27]]}, "run_times": ["melt and quench of 2 cells with the learned potential PET-MAD, 64 runs (165 atoms): 2,608 to 5,691 s each on 4 vCPUs (AMD EPYC, Intel Xeon).", "r²SCAN relaxation, 128 runs (165 atoms): 103 to 816 s each on 16 vCPUs (AMD EPYC, Intel Xeon).", "HSE06 single point, 4 runs (165 atoms): 396 to 759 s each on 16 vCPUs (AMD EPYC)."]}